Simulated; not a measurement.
{"formula": "KCdSeF", "space_group": "P6_3mc", "property": "effective masses", "method": {"name": "r²SCAN+rVV10 without spin–orbit coupling or phonons, as the bare bands' conductivity masses, averaged over each edge's carriers at 300 K", "program": "The DFT code and BoltzTraP2 26.3.1", "known_error": "In our tests against HSE06 with spin–orbit coupling, r²SCAN's mean masses were 8% off for the electrons of 12 semiconductors and 13% off for the holes of nine, which were mostly too light."}, "notes": ["A carrier's mass is the harmonic mean over directions.", "The distance to the next band is the least at one k-point, among the states within 0.1 eV of the edge.", "Spin–orbit coupling splits a degenerate valence top, and can make the holes' density-of-states mass lighter.", "Values are capped at 50 mₑ. A heavier mass is only rough, and the interpolation's noise can make it far too light.", "The remaining notes are on the crystal's structure and ground state.", "The gap in r²SCAN+rVV10 is typically 20 to 30% too narrow, by our tests."], "structure": {"cell": {"a": 4.313, "c": 12.262}, "sites": [["K", "2b", "1/3", "2/3", 0], ["Cd", "2a", 0, 0, 0.2382], ["Se", "2b", "1/3", "2/3", 0.3034], ["F", "2a", 0, 0, 0.06]], "relaxed_in": "r²SCAN+rVV10", "starting_structure": "a calculated one from the Alexandria database"}, "values": {"electron_mass_mₑ": 0.23, "electron_masses_by_direction_mₑ": {"in the ab plane": 0.18, "along c": 0.62}, "electron_density_of_states_mass_mₑ": 0.26, "effective_density_of_conduction_states_at_300_K_per_cm3": 3.3e+18, "conduction_bottom_at": "Γ", "distance_to_the_next_conduction_band_eV": 0.39, "hole_mass_mₑ": 0.84, "hole_masses_by_direction_mₑ": {"in the ab plane": 0.56, "along c": "over 50"}, "hole_density_of_states_mass_mₑ": 2.9, "effective_density_of_valence_states_at_300_K_per_cm3": 1.2e+20, "valence_top_at": "Γ", "distance_to_the_next_valence_band_eV": 0.0}, "ground_state": {"method": "r²SCAN+rVV10", "program": "dft", "energy_above_hull_meV_per_atom": 39, "magnetic_order": "none"}, "notes_on_the_results": {"notes": ["Holes, whose edge lies at Γ: 0.56 mₑ in the ab plane and 63 along c, with a harmonic mean of 0.84. Their density-of-states mass, with all bands and valleys, is 2.89 mₑ. Two bands meet at the edge, to within 5 meV."]}, "run_times": {"this_property": ["r²SCAN+rVV10 single point with band energies, 4 runs (8 atoms, 54 k-points): from 19 s (bands at 44 k-points) to 27 s (bands at 42 k-points) on 4 vCPUs (Intel Xeon), summing to 98 s.", "r²SCAN+rVV10 single point with band energies, 2 runs (8 atoms, 54 k-points, bands at 320 k-points): 14 to 15 s each on 16 vCPUs (Intel Xeon).", "BoltzTraP2, band interpolation and Boltzmann transport (8 atoms, 6 bands, 194 irreducible k-points): 17 s on 4 vCPUs (AMD EPYC).", "Together these used 15 vCPU-minutes."]}}